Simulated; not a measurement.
{"formula": "Mg5Pt6Ge", "space_group": "Cmmm", "property": "plasma frequency and Fermi velocity", "method": {"name": "r²SCAN", "program": "The DFT code and BoltzTraP2 26.3.1", "known_error": "In our tests on 28 metals, its plasma frequencies missed the measured ones by 13% in the median and were mostly too high, most of all in the magnets Fe and FeSn, at 1.7 and 2.6 times the measured."}, "notes": ["BoltzTraP2 interpolated the bands from 1326 irreducible k-points. The sums over the Fermi surface are at 300 K, without spin–orbit coupling. The plasma frequency is Drude's, unscreened. All electrons are taken to have one mean free path λ, which isn't calculated. Correlations that make electrons heavier are left out."], "values": {"plasma_frequency_eV": 5.99, "rms_fermi_velocity_1e5_m_per_s": 9.86, "resistivity_times_mean_free_path_1e-16_ohm_m2": 14.3, "lowest_plasma_frequency_eV": 4.93, "highest_plasma_frequency_eV": 7.29, "resistivity_times_mean_free_path_along_best_axis_1e-16_ohm_m2": 9.29, "resistivity_times_mean_free_path_along_worst_axis_1e-16_ohm_m2": 22.4}, "structure": {"cell": {"a": 4.135, "b": 12.404, "c": 7.183}, "sites": [["Mg", "2a", 0, 0, 0], ["Mg", "4i", 0, 0.3331, 0], ["Mg", "4j", 0, 0.3322, 0.5], ["Pt", "4l", 0, 0.5, 0.2615], ["Pt", "8n", 0, 0.1649, 0.2559], ["Ge", "2d", 0, 0, 0.5]], "relaxed_in": "r²SCAN", "starting_structure": "a calculated one from the Alexandria database"}, "ground_state": {"method": "r²SCAN", "program": "dft", "energy_above_hull_meV_per_atom": 24, "magnetic_order": "none"}, "notes_on_the_results": {"notes": ["The plasma frequency is 7.29 eV along c, 5.50 along a and 4.93 along b, with a root mean square of 5.99. On their own k-mesh, these sums have 0.22 states per eV and atom at the Fermi level.", "The resistivity times λ is 9.29 × 10⁻¹⁶ Ω m² along c, 17.4 along a and 22.4 along b, with a harmonic mean of 14.3."]}, "run_times": {"this_property": ["r²SCAN single point with band energies, 8 runs (12 atoms, 240 k-points): from 9 s (bands at 83 k-points) to 21 s (bands at 663 k-points) on 16 vCPUs (AMD EPYC), summing to 2.3 min.", "BoltzTraP2, band interpolation and Boltzmann transport, 4 runs (12 atoms, 7 bands): from 11 s (509 irreducible k-points) to 22 s (1,326 irreducible k-points) on 4 vCPUs (AMD EPYC), summing to 59 s.", "Together these used 40 vCPU-minutes."]}}